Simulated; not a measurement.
{"formula": "Zn2(BO3)(OH)", "space_group": "P2_1", "property": "Seebeck coefficient against doping and temperature", "of": {"carriers": "holes"}, "method": {"name": "Boltzmann equation at a constant relaxation time, on r²SCAN's bands with spin–orbit coupling", "program": "The DFT code and BoltzTraP2 26.3.1", "known_error": "In our only tests with gaps over 1 eV in r²SCAN, on three oxides and TiCoSb, whose gaps reach 2.2 eV, it fell short of all 14 measured coefficients, typically by a third."}, "notes": ["BoltzTraP2 interpolated the bands from 470 k-points that symmetry leaves distinct, and misses further points near the edges by about 1 meV.", "Each mass is that of one parabolic band with as many holes and the same conductivity or Seebeck coefficient.", "While one sign of carrier conducts, the coefficient depends on how the relaxation time changes with energy, and not on its length. The second set of values has scattering in proportion to the density of states, which in doped crystals missed measurements by more, nearly always falling short, and sometimes had the wrong sign.", "Doping only moves the Fermi level in the static crystal's bands, which is crude at 10²¹ per cm³. Phonon drag and polarons are left out, and whether the crystal can be so doped or so heated isn't calculated.", "The remaining notes are on the crystal's structure and ground state.", "The gap in r²SCAN is typically 20 to 30% too narrow, by our tests."], "caution": "Some of these results are doubtful; see the notes after them.", "structure": {"cell": {"a": 5.668, "b": 4.922, "c": 6.808, "beta": 98.31}, "sites": [["Zn", "2a", 0.0572, 0, 0.1454], ["Zn", "2a", 0.4273, 0.5171, 0.6277], ["H", "2a", 0.0208, 0.6783, 0.5345], ["B", "2a", 0.3268, 0.5021, 0.2078], ["O", "2a", 0.0822, 0.5174, 0.6089], ["O", "2a", 0.1553, 0.6375, 0.0816], ["O", "2a", 0.3456, 0.2243, 0.1922], ["O", "2a", 0.4719, 0.6376, 0.3549]], "relaxed_in": "r²SCAN", "starting_structure": "a calculated one from the Open Quantum Materials Database"}, "values": {"net_doping_per_cm3": [1e+18, 1e+19, 1e+20, 1e+21], "seebeck_coefficient_microvolt_per_K": {"300 K": [738, 539, 341, 146], "600 K": [793, 595, 397, 198], "900 K": [822, 623, 425, 225]}, "seebeck_coefficient_with_scattering_by_density_of_states_microvolt_per_K": {"300 K": [718, 519, 322, 127], "600 K": [774, 575, 377, 178], "900 K": [803, 605, 406, 207]}, "seebeck_coefficient_by_axis_microvolt_per_K": {"best conducting": {"300 K": [739, 540, 342, 147], "600 K": [795, 597, 398, 200], "900 K": [821, 622, 424, 224]}, "second": {"300 K": [736, 538, 339, 143], "600 K": [789, 590, 392, 193], "900 K": [817, 619, 420, 221]}, "third": {"300 K": [776, 578, 381, 193], "600 K": [868, 671, 473, 279], "900 K": [971, 773, 575, 382]}}, "conductivity_over_relaxation_time_1e18_per_ohm_m_s": {"300 K": [0.011, 0.11, 1.1, 11], "600 K": [0.0094, 0.094, 0.94, 8.8], "900 K": [0.0076, 0.076, 0.75, 7.1]}, "conductivity_over_relaxation_time_by_axis_1e18_per_ohm_m_s": {"best conducting": {"300 K": [0.021, 0.21, 2.1, 20], "600 K": [0.018, 0.18, 1.8, 17], "900 K": [0.014, 0.14, 1.4, 14]}, "second": {"300 K": [0.013, 0.13, 1.3, 12], "600 K": [0.01, 0.1, 1.0, 9.6], "900 K": [0.0081, 0.081, 0.8, 7.5]}, "third": {"300 K": [0.00016, 0.0016, 0.016, 0.18], "600 K": [0.0002, 0.002, 0.02, 0.21], "900 K": [0.00027, 0.0027, 0.027, 0.29]}}, "fermi_level_below_the_valence_band_top_eV": {"300 K": [-0.17, -0.11, -0.05, 0.03], "600 K": [-0.38, -0.26, -0.14, -0.01], "900 K": [-0.61, -0.43, -0.25, -0.06]}, "conductivity_mass_in_electron_masses": {"300 K": [2.5, 2.5, 2.5, 2.6], "600 K": [3.0, 3.0, 3.0, 3.2], "900 K": [3.7, 3.7, 3.7, 4.0]}, "seebeck_mass_in_electron_masses": {"300 K": [6.6, 6.6, 6.6, 5.9], "600 K": [5.1, 5.1, 5.1, 4.7], "900 K": [4.2, 4.2, 4.2, 4.0]}, "highest_power_factor_over_relaxation_time_1e10_W_per_m_K2_s": {"300 K": 24, "600 K": 35, "900 K": 36}, "doping_at_that_power_factor_per_cm3": {"300 K": 7e+20, "600 K": 1e+21, "900 K": 1e+21}, "seebeck_coefficient_at_that_power_factor_microvolt_per_K": {"300 K": 174, "600 K": 198, "900 K": 225}, "gap_of_these_bands_eV": 3.57}, "ground_state": {"method": "r²SCAN", "program": "dft", "energy_above_hull_meV_per_atom": 9, "magnetic_order": "none"}, "notes_on_the_results": {"notes": ["The bands have a gap of 3.57 eV, against a gap of 3.58 eV without spin–orbit coupling.", "Within 0.3 eV of their top, the valence bands have maxima at a point near k = (0.28, 0.36, −0.28) (2 valleys), at the zone-boundary point k = (0.5, 0, −0.5) (one valley, 0.24 eV lower) and at a point near k = (0, 0.42, 0.5) (2 valleys, in one spin–orbit branch, 0.30 eV lower). Here k is in the reciprocal axes of the conventional cell. Valleys with a barrier of under 15 meV between them count as one. Where the coupling parts the spins, a valley that is named for a point may lie beside it.", "The values without an axis are for grains of all orientations side by side. In so low a symmetry the axes are the conductivity's principal ones, which are found anew at each doping and temperature. It can conduct under 5% as well along the third as it does at best, so the coefficient there is of little use.", "The highest power factor is sought among the dopings of 10¹⁷ to 10²¹ per cm³ that give the coefficient the carriers' own sign, and leave the Fermi level within 0.5 eV of the gap. At 600 and 900 K it is still rising at one of those limits."]}, "run_times": {"this_property": ["r²SCAN+SOC single point with band energies, 3 runs (16 atoms, 48 k-points): from 14 s (bands at 63 k-points) to 85 s (bands at 256 k-points) on 16 vCPUs, summing to 2.3 min.", "BoltzTraP2, band interpolation and Boltzmann transport (16 atoms, 18 bands, 470 irreducible k-points): 10 s on 4 vCPUs (AMD EPYC).", "BoltzTraP2, band interpolation and search for valleys (16 atoms, 18 bands, 470 irreducible k-points): 4 s on 4 vCPUs (AMD EPYC).", "Together these used 38 vCPU-minutes."]}}